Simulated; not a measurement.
{"formula": "Y3AgGa12", "space_group": "P4/mmm", "property": "optical response and colour of a metal", "method": {"name": "r²SCAN", "program": "dft", "known_error": "In our tests on 21 metals, its reflectance near 633 nm missed the measured one by 4 percentage points in the median, but by 19 to 28 in copper, TiN and AuAl₂, and in an earlier test by 38 in VN."}, "notes": ["The spectrum is that of independent particles, without local fields or spin–orbit coupling. The free electrons' damping isn't calculated, but taken as 0.1 eV. The transitions between bands are smeared by 0.1 eV, and their lifetimes, which would smooth peaks and dips, are left out.", "A reflectance is a flat surface's at normal incidence, and the colour is that of its mirror reflection in daylight. They and ε are means over polarisations. The film is free-standing and has that mean ε, and the sunlight is AM1.5G. The sphere is far smaller than the wavelength, and a value for a range is a mean over photon energy.", "The lowest plasmon is taken as the first energy at which ε₁ rises through zero with an ε₂ under 2, or under 5 if that zero is sharp. The strongest peak of energy loss can lie far higher. Over 8 eV ε₁ often grazes zero, so the plasmon can be many eV wide, and another zero could have counted. Its energy hasn't been tested against measurement."], "structure": {"cell": {"a": 4.194, "c": 17.123}, "sites": [["Y", "1a", 0, 0, 0], ["Y", "2g", 0, 0, 0.2576], ["Ag", "1b", 0, 0, 0.5], ["Ga", "1c", 0.5, 0.5, 0], ["Ga", "1d", 0.5, 0.5, 0.5], ["Ga", "2h", 0.5, 0.5, 0.2367], ["Ga", "4i", 0, 0.5, 0.1275], ["Ga", "4i", 0, 0.5, 0.3881]], "relaxed_in": "r²SCAN", "starting_structure": "a calculated one from the Alexandria database"}, "values": {"unscreened_plasma_energy_of_free_electrons_eV": 5.23, "least_unscreened_plasma_energy_over_polarisations_eV": 3.84, "polarisation_of_plasmon_and_onset": "across c", "lowest_plasmon_eV": 14.03, "interband_onset_eV": null, "reflectance_percent": {"450 nm": 71, "550 nm": 73, "633 nm": 72, "650 nm": 72}, "permittivity_at_633_nm": {"ε1": -17, "ε2": 35}, "interband_ε2": {"0.5 eV": 86, "0.75 eV": 67, "1 eV": 71, "1.25 eV": 52, "1.5 eV": 48, "2 eV": 34, "3 eV": 15, "5 eV": 5.6}, "plasmonic_quality_−ε1/ε2_at_633_nm": 0.51, "colour_CIELAB": {"L*": 88, "a*": -1, "b*": 1, "C*": 1}, "sunlight_absorbed_by_an_opaque_piece_percent": 26, "daylight_through_a_10_nm_film_percent": 12, "width_of_hyperbolic_range_eV": 0.0, "absorption_of_a_small_sphere_in_water_um2_per_um3": {"400 to 700 nm": 8.9, "700 to 1350 nm": 2.6}, "mean_interband_ε2_from_800_to_2500_nm": 63}, "ground_state": {"method": "r²SCAN", "program": "dft", "energy_above_hull_meV_per_atom": 85, "magnetic_order": "none"}, "notes_on_the_results": {"notes": ["The free electrons' plasma energy is 5.23 eV (5.8 across c and 3.8 along c). The plasmon is given for light polarised across c, where the crystal conducts best. With the transitions between bands, the lowest plasmon lies at 14.03 eV, where that polarisation's ε₁ rises through zero and ε₂, with the free electrons' part, is 0.19.", "For light polarised across c, the ε₂ of the transitions between bands is already over 1 at 0.3 eV, the lowest energy that is looked at, so no onset is given. A clear window, in which it stays under 1 just above the plasmon, is looked for only where the plasmon lies under 5 eV.", "At 633 nm, depending on the polarisation, it reflects 70% across c and 74% along c, a contrast of 4 points.", "The absorption of a small sphere of it in water has no strong, clear peak between 0.5 and 5 eV, but rises to 79 μm² per μm³ by 5 eV. The sphere's plasmon needs ε₁ near −3.5 and a small ε₂.", "From 0.64 eV to 0.98 eV, ε₁ is negative for one polarisation and positive for another. But to count as hyperbolic it has to be larger in size than ε₂ in both, and no such range is 0.05 eV wide. Within that stretch it comes nearest at 0.80 eV, where ε is −38 + 64i across c and 19 + 88i along c."]}, "run_times": {"this_property": ["r²SCAN single point with independent-particle optics (16 atoms, 256 k-points, 128-point k-mesh for the optics, 209 bands, k·p interpolation between the k-points): 4.7 min on 4 vCPUs (Intel Xeon)."]}}